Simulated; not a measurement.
{"formula": "K2TlCu2Cl6", "space_group": "C2/m", "property": "electric field gradients and quadrupole couplings", "method": {"name": "r²SCAN+U+rVV10 (U = 3 eV on Cu)", "program": "dft", "known_error": "In our tests on 74 crystals, none a known magnet or with a U, 83 quadrupole couplings lay typically 10% from the measured ones, but small ones can be far off, and in four salts with nearly degenerate d orbitals Fe's Mössbauer splittings were mostly 1.6 to 3 times too large."}, "notes": ["The gradients are for atoms at rest. Vzz is the tensor's principal value of largest size. A coupling is the size of eQVzz/h, for the isotope's tabulated quadrupole moment Q (Stone, IAEA, INDC(NDS)-0833, 2021). A site's number counts its element's sites in the structure's order.", "Spin–orbit coupling is left out, which can move the gradients at and beside Tl. In our tests it moved some heavy elements' by next to nothing, and Bi's in Bi₂Se₃ by over half.", "We haven't compared a gradient at Tl with measurement, so the known error doesn't cover it.", "The gradients are those of the magnetic state, whose order, uneven filling of the orbitals or slight distortion can give a site a gradient or an asymmetry that the structure's symmetry forbids. Where it makes a site's atoms differ, the largest is given. An NQR line leaves out the hyperfine field of that order, which would split it.", "The remaining notes are on the crystal's structure and ground state.", "r²SCAN+U+rVV10 can choose the wrong magnetic order, or give one to a crystal that really has none."], "caution": "The crystal's structure or ground state is in some doubt; see the notes after the results.", "values": {"sites": {"K": {"Vzz_1e21_V_per_m2": -1.1, "asymmetry": 0.65, "isotope": "39K", "quadrupole_coupling_size_MHz": 1.61, "highest_NQR_line_MHz": 0.859}, "Tl": {"Vzz_1e21_V_per_m2": -11.6, "asymmetry": 0.3}, "Cu": {"Vzz_1e21_V_per_m2": -3.7, "asymmetry": 0.18, "Vzz_axis": "at 15° to its shortest bond (to Cl)", "isotope": "63Cu", "quadrupole_coupling_size_MHz": 19.7, "highest_NQR_line_MHz": 9.88}, "Cl1": {"Vzz_1e21_V_per_m2": 8.87, "asymmetry": 0.4, "isotope": "35Cl", "quadrupole_coupling_size_MHz": 17.5, "highest_NQR_line_MHz": 9.0}, "Cl2": {"Vzz_1e21_V_per_m2": 10.5, "asymmetry": 0.26, "isotope": "35Cl", "quadrupole_coupling_size_MHz": 20.7, "highest_NQR_line_MHz": 10.5}}}, "structure": {"cell": {"a": 12.401, "b": 6.992, "c": 7.818, "beta": 113.47}, "sites": [["K", "4i", 0.216, 0, 0.7036], ["Tl", "2a", 0, 0, 0], ["Cu", "4i", 0.4634, 0, 0.3056], ["Cl", "4i", 0.2748, 0, 0.1329], ["Cl", "8j", 0.082, 0.253, 0.3538]], "relaxed_in": "r²SCAN+U+rVV10 (U = 3 eV on Cu)", "starting_structure": "a calculated one from the Alexandria database"}, "ground_state": {"method": "r²SCAN+U+rVV10", "program": "dft", "energy_above_hull_meV_per_atom": 95, "magnetic_order": "ferromagnetic", "kind_of_order_is_decided_in_this_method": false}, "notes_on_the_results": {"notes": ["By Löwdin's projections, Cu's d orbitals hold 9.65 electrons, and dxy + dx²−y² − (dxz + dyz)/2 − dz² is +0.04, with z along the axis of Vzz. These counts move charge from anions to cations, so they compare only between sites with like neighbours, and to about 0.03 electron. A positive imbalance makes Vzz more positive, but uneven p orbitals, which aren't counted, often outweigh it.", "At K, Tl, Cl1 and Cl2, a coarser mesh of k-points may change the gradient by up to a quarter, or by 0.04 × 10²¹ V/m² where it is small.", "The remaining notes are on the crystal's structure and ground state.", "The magnetic order is undecided, since the lowest states are too close to rank with confidence.", "The electrons with a U may settle in several states, and this is the lowest that a search found in this cell.", "The ground state's Fermi level lies about 0.3 eV below a gap of about 3.4 eV, with 1 hole between them for every 11 atoms.", "The crystal comes out as a metal with its U, which suits insulators: a U favours moments, and an order of charges or orbitals that would open a gap can be missed."]}, "run_times": {"this_property": ["r²SCAN+U+rVV10 single point with electric field gradients, 2 runs (11 atoms, spin-polarised): 58 s (294 k-points) and 91 s (576 k-points) on 16 vCPUs (Intel Xeon).", "r²SCAN+U+rVV10 single point (11 atoms, 384 k-points, spin-polarised): 2.0 min on 16 vCPUs (Intel Xeon).", "Together these used 72 vCPU-minutes."]}}